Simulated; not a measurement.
{"property": "the formation energy and dipole of a step, from a vicinal face", "crystal": "hcp Ru", "terrace": "(10-11)", "step": "the step along [-12-10] (that of faces tilted towards (0001))", "vicinal_face": "(30-34)", "PBEsol_sizes_ang": {"terraces' width": 15.62, "step's period": 2.69, "step's height": 2.04}, "series": ["The step along [-12-10] (that of faces tilted towards (0001)) on Ru(10-11), by the terraces' width", "The step along [-12-10] (that of faces tilted towards (0001)) between (10-11) terraces, on the (30-34) faces of hcp crystals, by the crystal"], "method": "Plane-wave PAW DFT in VASP 6.6.1, in r²SCAN+rVV10, PBEsol, RPBE and LDA, with the dataset Ru (made for PBE), a cutoff of 400 eV and 0.3 eV of first-order Methfessel–Paxton smearing, from which the energies are extrapolated to none. In rVV10, b is 11.95. PBEsol relaxed the atoms, keeping their symmetry, until no force passed 0.008 eV/Å, with rough real-space projectors and 18 k-points in the whole zone. Each method's energy is a single point on that structure, stretched to the method's own bulk lattice, on 104 k-points in PBEsol and as dense a mesh in the others. Each slab's energy includes a small correction for the truncation of its Ewald sum. The runs have no spin. There is no spin–orbit, zero-point or thermal term. No reconstruction was tried, though some real faces and edges have one.", "definitions": "A vicinal face is a regular staircase of terraces and steps, each one layer high. The step's energy is the face's energy less that of its terraces, for each period or length of step, so it includes the steps' interaction at this spacing. The terraces' part is read from a straight line through the energies of relaxed flat slabs of 4 to 13 layers, whose single points have 840 k-points, at as many Ru atoms for the area projected on the terrace. That fit, and the mean that gives the terrace's work function, weight the thicker slabs more. A layer is a close pair of atomic planes, and the terrace ends in a whole pair. No rotation maps this terrace onto itself, so of two steps that descend opposite ways along its mirror line, only the sum of the energies is free of convention. Each one's own depends on our counting the terraces' area by perpendicular projection. The edge can end at different rows of atoms, and 2 such endings are given, from the lowest in PBEsol up. The dipole is the fall in the work function from the flat terrace's, times the face's area for each period of step and the vacuum's permittivity, and is positive with its positive end outward. Each slab was cut from the bulk crystal with a centre of inversion, so that its two faces are alike, and no atom is held. Lengths are in Å, and atoms are listed from the outermost in. Neighbours are those within 3.15 Å as cut. An atom's move and the mean change in its distances to them are from the slab as cut. Its d centre is the mean energy of its filled d states, relative to the Fermi level.", "known_errors": "This method missed our check against 13 measured step energies, some of which are free energies at high temperature. r²SCAN+rVV10's median error was 17% (PBEsol 11%, LDA 14%, RPBE 41%), within our mark of 20%, but only 61% of clearly different pairs came in the right order, where we asked for 80%. Its eight values on Cu, Ag, Pt and Pb were all within 20%, and two on TiN(100) within 31%. On Nb(110) it was five times the measured value, whose surface probably held oxygen. Its dipoles were 28% under the measured one on Cu(111), and 76% under on Pt(111). In PBEsol tests, steps' energies on Cu(111), Cu(100), Ru(0001), Mo(110) and Ir(111) stayed within ±1.5% in slabs 16 to 24 Å thick. Al's were up to 17% higher at 18 Å than at 24 Å with a denser k-mesh and wider smearing, and their dipoles were up to 3.5 times as large, or of the other sign. From 24 to 36 Å, four of Al's then stayed within ±3%, though their dipoles still moved by 10 to 28%. One on Ir(110) varied by ±9% from 18 to 30 Å, one on Pb(100) by ±10% from 18 to 24 Å, and one on Pb(111) by ±13% from 18 to 36 Å. On wide terraces of Cu and Ag, a k-mesh 1.7 times as dense each way moved them by 1 to 3%. Relaxing in each method moved those on Cu, Ru, Mo and TiN(100) by at most 0.5%. None of 13 steps found a lower structure when shaken in a cell twice as long.", "endings": [{"ending": "the first, in which the atom with fewest neighbours is Ru, with 7", "step_energy_meV_per_period": {"r²SCAN+rVV10": 389, "PBEsol": 398, "RPBE": 314, "LDA": 421}, "step_energy_meV_per_ang": {"r²SCAN+rVV10": 143.9, "PBEsol": 148.0, "RPBE": 115.0, "LDA": 157.3}, "agreement": "The methods agree on its sign, and their range is 28% of their mean.", "changes_in_PBEsol's_energy_per_period_in_numerical_checks": {"a slab about 13 Å thick in place of 18": "-8 meV (2%)", "a k-mesh about 1.25 times as coarse each way": "+4 meV (1%)", "the two flat slabs of the nearest thicknesses in place of the line through all": "+5 meV (1%)"}, "trial_with_spin": "In r²SCAN+rVV10, on the relaxation's k-mesh and begun with 1 μB on each transition-metal atom, the thinner slab kept no moment over 0.05 μB.", "vicinal_face's_surface_energy_J_per_m2": {"r²SCAN+rVV10": 3.627, "PBEsol": 3.477, "RPBE": 2.767, "LDA": 3.654}, "vicinal_face's_work_function_eV": {"r²SCAN+rVV10": 4.88, "PBEsol": 4.9, "RPBE": 4.6, "LDA": 5.14}, "step_dipole_debye_per_period": {"r²SCAN+rVV10": 0.187, "PBEsol": 0.179, "RPBE": 0.167, "LDA": 0.175}, "change_in_PBEsol's_dipole_on_the_thinner_slab": "-0.002 debye (1%)", "in_PBEsol": {"missing_neighbours_per_period_beyond_the_terraces'": 1.38, "estimate_from_the_terrace's_energy_and_square_roots_of_neighbour_counts_meV_per_period": 567, "fall_in_the_step's_energy_by_relaxation_meV_per_period": 78, "slab": {"face": "(30-34)", "atoms": {"Ru": 58}, "thickness_in_the_terrace's_layers": 9.0, "cell_ang": [[2.687, 0.0, 0.0], [0.0, 15.75, 0.0], [0.0, 0.0, 30.1]], "upper_face's_atoms_that_lack_neighbours": ["Ru at 0.67 13.02 23.97; 7 neighbours; moved by +0.00 -0.02 -0.15; bonds -2.9%; d centre -2.63 eV", "Ru at 2.02 10.91 23.44; 9 neighbours; moved by +0.00 +0.04 -0.06; bonds -1.2%; d centre -2.81 eV", "Ru at 2.02 8.26 23.39; 8 neighbours; moved by +0.00 +0.01 -0.11; bonds -1.6%; d centre -2.63 eV", "Ru at 0.67 6.12 22.83; 9 neighbours; moved by +0.00 +0.04 -0.04; bonds -0.9%; d centre -2.69 eV", "Ru at 0.67 3.46 22.78; 8 neighbours; moved by +0.00 +0.00 -0.09; bonds -1.4%; d centre -2.60 eV", "Ru at 2.02 14.40 22.27; 10 neighbours; moved by +0.00 -0.02 +0.02; bonds -0.7%; d centre -2.95 eV", "Ru at 2.02 1.30 22.22; 9 neighbours; moved by +0.00 +0.01 -0.03; bonds -0.7%; d centre -2.69 eV"]}}}, {"ending": "the second, in which the atom with fewest neighbours is Ru, with 7", "step_energy_meV_per_period": {"r²SCAN+rVV10": 472, "PBEsol": 472, "RPBE": 393, "LDA": 496}, "step_energy_meV_per_ang": {"r²SCAN+rVV10": 174.7, "PBEsol": 175.7, "RPBE": 143.9, "LDA": 185.6}, "agreement": "The methods agree on its sign, and their range is 23% of their mean.", "changes_in_PBEsol's_energy_per_period_in_numerical_checks": {"a slab about 13 Å thick in place of 18": "-4 meV (1%)", "a k-mesh about 1.25 times as coarse each way": "+8 meV (2%)", "the two flat slabs of the nearest thicknesses in place of the line through all": "+5 meV (1%)"}, "trial_with_spin": "In r²SCAN+rVV10, on the relaxation's k-mesh and begun with 1 μB on each transition-metal atom, the thinner slab kept up to 0.58 μB on an atom, and changed in energy by -10 meV for each period of step, with its terrace and all that lies beneath.", "vicinal_face's_surface_energy_J_per_m2": {"r²SCAN+rVV10": 3.658, "PBEsol": 3.505, "RPBE": 2.796, "LDA": 3.683}, "vicinal_face's_work_function_eV": {"r²SCAN+rVV10": 4.86, "PBEsol": 4.89, "RPBE": 4.58, "LDA": 5.13}, "step_dipole_debye_per_period": {"r²SCAN+rVV10": 0.204, "PBEsol": 0.191, "RPBE": 0.186, "LDA": 0.184}, "change_in_PBEsol's_dipole_on_the_thinner_slab": "+0.000 debye (0%)", "in_PBEsol": {"missing_neighbours_per_period_beyond_the_terraces'": 1.38, "estimate_from_the_terrace's_energy_and_square_roots_of_neighbour_counts_meV_per_period": 610, "fall_in_the_step's_energy_by_relaxation_meV_per_period": 69, "slab": {"face": "(30-34)", "atoms": {"Ru": 58}, "thickness_in_the_terrace's_layers": 9.0, "cell_ang": [[2.687, 0.0, 0.0], [0.0, 15.75, 0.0], [0.0, 0.0, 29.5]], "upper_face's_atoms_that_lack_neighbours": ["Ru at 1.34 13.27 23.38; 7 neighbours; moved by +0.00 +0.00 -0.13; bonds -2.3%; d centre -2.51 eV", "Ru at 1.34 10.64 23.38; 8 neighbours; moved by +0.00 +0.00 -0.13; bonds -1.9%; d centre -2.66 eV", "Ru at 0.00 8.52 22.83; 9 neighbours; moved by +0.00 +0.04 -0.05; bonds -0.9%; d centre -2.69 eV", "Ru at 0.00 5.86 22.78; 8 neighbours; moved by +0.00 +0.01 -0.11; bonds -1.5%; d centre -2.61 eV", "Ru at 1.34 3.72 22.22; 9 neighbours; moved by +0.00 +0.03 -0.03; bonds -0.9%; d centre -2.69 eV", "Ru at 1.34 1.06 22.17; 8 neighbours; moved by +0.00 +0.00 -0.09; bonds -1.3%; d centre -2.60 eV", "Ru at 0.00 14.64 21.67; 11 neighbours; moved by +0.00 +0.00 +0.04; bonds -0.5%; d centre -3.13 eV"]}}}], "terrace's_surface_energy_J_per_m2": {"r²SCAN+rVV10": 3.511, "PBEsol": 3.354, "RPBE": 2.674, "LDA": 3.523}, "terrace's_work_function_eV": {"r²SCAN+rVV10": 5.04, "PBEsol": 5.06, "RPBE": 4.74, "LDA": 5.3}, "bulk_lattices_ang": {"r²SCAN+rVV10": {"a": 2.701, "c": 4.253}, "PBEsol": {"a": 2.687, "c": 4.235}, "RPBE": {"a": 2.728, "c": 4.299}, "LDA": {"a": 2.675, "c": 4.219}}, "doubts": ["Some of these results are doubtful; see the notes after them."], "notes_on_the_results": {"doubts": ["Of the second ending: In r²SCAN+rVV10, spin lowers the thinner slab by 10 meV for each period of step, so that method's values, which are without spin, aren't of its lowest state. The other methods weren't tried with spin."]}, "run_times": ["r²SCAN+rVV10 fit of a bulk lattice, in VASP (2 atoms): 517 s on 16 vCPUs (AMD EPYC).", "PBEsol fit of a bulk lattice, in VASP (2 atoms): 189 s on 16 vCPUs (AMD EPYC).", "RPBE fit of a bulk lattice, in VASP (2 atoms): 158 s on 16 vCPUs (AMD EPYC).", "LDA fit of a bulk lattice, in VASP (2 atoms): 156 s on 16 vCPUs (AMD EPYC).", "PBEsol relaxation of a slab, in VASP, 4 runs (42 to 58 atoms): 662 to 1,743 s each on 32 vCPUs (AMD EPYC).", "r²SCAN+rVV10 single point of a slab, in VASP, 5 runs (42 to 58 atoms): 396 to 5,169 s each on 32 vCPUs (AMD EPYC, Intel Xeon).", "PBEsol relaxation of a slab, in VASP, 10 runs (8 to 26 atoms): 189 to 5,032 s each on 16 vCPUs (AMD EPYC).", "r²SCAN+rVV10 single point of a slab, in VASP, 10 runs (8 to 26 atoms): 533 to 5,317 s each on 16 vCPUs (AMD EPYC, Intel Xeon).", "PBEsol single point of a slab, in VASP, 6 runs (42 to 58 atoms): 1,038 to 2,405 s each on 32 vCPUs (AMD EPYC).", "PBEsol single point of a slab, in VASP, 10 runs (8 to 26 atoms): 205 to 2,542 s each on 16 vCPUs (AMD EPYC).", "RPBE single point of a slab, in VASP, 2 runs (58 atoms): 2,007 to 2,872 s each on 32 vCPUs (AMD EPYC).", "RPBE single point of a slab, in VASP, 10 runs (8 to 26 atoms): 185 to 3,189 s each on 16 vCPUs (AMD EPYC, Intel Xeon).", "LDA single point of a slab, in VASP, 2 runs (58 atoms): 1,755 to 2,040 s each on 32 vCPUs (AMD EPYC).", "LDA single point of a slab, in VASP, 10 runs (8 to 26 atoms): 128 to 3,159 s each on 16 vCPUs (AMD EPYC)."]}